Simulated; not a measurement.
{"formula": "In2O3", "crystal": "In2O3", "space_group": "Ia-3", "property": "how much a point defect lowers the lattice thermal conductivity", "of": {"defect": "Au on In's site", "site": "8a (0, 0, 0)", "charge": 2, "unpaired_electrons": 0, "guest's_distance_from_that_site_in_r²SCAN_Å": 0.0, "masses_amu": {"Au": 197.0, "In": 114.8}, "1e20_per_cm3_as_percent_of_the_atoms": 0.13}, "series": ["Defects on In's site in In2O3, at a charge of +2, as scatterers of heat", "Au on In's site in In2O3, at each charge, as a scatterer of heat", "Au on In's site in different crystals, at a charge of +2, as a scatterer of heat"], "method": {"programs": "VASP 6.6.1 for the forces, phono3py 4.13 for three-phonon scattering and the Boltzmann equation, FourPhonon 1.3 for four-phonon scattering, and our own scripts for the sum over the three lowest branches, isotope scattering (by Tamura's formula), relaxations, force constants and T-matrix", "steps": ["The defect's spin and starting structure were taken from a separate search of ours in VASP, among several structures.", "It was relaxed in r²SCAN in supercells of 80 and 160 sites, and from r²SCAN's structure in HSE06 and in PBEsol in 80, each at that method's own lattice constants, in a uniform background charge. Its distances and stretching constants are given for the large supercell in r²SCAN, and for the small one in the other two.", "In each of those, force constants were calculated for the guest and its first neighbours, and for any far-moved or spin-bearing atoms and their neighbours, by moves of ±0.02 Å, with symmetry used for equivalent atoms. In r²SCAN's small supercell that was done for the nearest 13 atoms, out to about the second neighbours, and every method takes the outer ones' part from there. HSE06 and PBEsol take the change from the small supercell to the large one from r²SCAN. Further out, to about 9 Å, the change in the force constants comes from the defect's strain and the pure crystal's third-order constants.", "Each phonon's rate of scattering is the T-matrix's, which holds to all orders for one defect in an endless crystal (after Mingo and others, 2010). It's averaged over the defect's orientations, multiplied by the concentration, and added to the phonon's other rates. A rate that is given for a frequency is a weighted mean over the phonons within about 12% of it, each scaled to it as the fourth power (or within about 20% and as the square, for the pure crystal's). So near a sharp resonance it can be far from the rate at that very frequency. Mass and bonds interfere, so their separate parts don't add up to the whole. A resonance here is a frequency at which one scattering channel's phase shift rises through an odd multiple of π/2, where that channel scatters as strongly as it can. It may be sharp or very broad, and is counted only if the shift goes on by at least 0.1π before it falls back. The shifts are found with the crystal's spectrum smoothed over about 0.2% of its highest frequency, so a resonance that needs a sharper feature of that spectrum, such as a flat band's edge, isn't counted. In 200 tests on coarser grids of frequencies and wavevectors, 96% gave the same result within 3%. In the others the lowest resonance moved by up to 60%, or was found on only one grid.", "The pure crystal was relaxed in each method, at 0 K and with no thermal expansion. HSE06's was relaxed in r²SCAN with the hybrid's change in the forces and stress added, as found in a supercell of 80 atoms.", "Its harmonic force constants come from moving each atom by ±0.02 Å, in r²SCAN in a supercell of 160 atoms. HSE06's and PBEsol's are those, plus the method's own difference from r²SCAN in 80 atoms. Each supercell has one k-point, away from Γ, and a cutoff of 420 eV. The dipoles' long-range part has VASP's Born charges in PBEsol, and the electronic permittivity in r²SCAN from our DFT code. It's multiplied by 1.06 in HSE06 and 0.88 in PBEsol, as fitted to their distant force constants.", "Its third- and fourth-order constants were fitted to the forces in small, randomly shaken supercells, in r²SCAN and in PBEsol. HSE06 has no fit of its own. It takes r²SCAN's, with the third order multiplied by 1.03, the ratio of the two methods' cubic forces in one shaken supercell.", "The conductivity is the lattice's alone, with three-phonon, four-phonon and natural isotope scattering, and is a mean over directions unless one is named. Relaxation times were summed over a mesh of 343 wavevectors, except in the three lowest branches, which our own script summed over 6,000 distinct ones that crowd towards Γ. There the three- and four-phonon rates are interpolated, with the three-phonon ones near Γ calculated on meshes two and four times as fine. For longer waves than were calculated, both are taken to fall as the square of the frequency. What the full solution of the Boltzmann equation adds to the relaxation times' result was taken from a mesh of 125 wavevectors, and the tunnelling between branches was added."], "known_error": "This method missed our pass mark against measurements at 300 K. For 11 impurities that give few free carriers, r²SCAN's added thermal resistivity is typically off by a factor of 1.6, either way, where the mark was 1.5. The worst three are off by 2.5 to 3, and the conductivity itself typically by 22%. Of 21 pairs of their samples that differ clearly, 15 are in the right order. A twelfth impurity gave no result. No oxide is in that check. It's much worse for dopants that give free carriers. For five in Si, 3C-SiC and GaN, the measured added resistivity is typically four times r²SCAN's, and can be far more, probably because the carriers' own scattering is left out. So these values aren't those of a crystal with that many free carriers. The change in the force constants is cut off beyond the nearest atoms, in every method alike. Against r²SCAN's own forces for a frozen sound wave, on ten dopants, that put the bonds' part of the scattering off by about 10% in the middle of the acoustic band, and by a typical factor of 1.5 (2.7 at worst) at the lowest frequencies tested, either way. Against published calculations of 12 defects, r²SCAN's added resistivity is within 40% for nine. For three shallow dopants it's about two to four times smaller than theirs, which we haven't explained."}, "results": {"r²SCAN": {"mean_conductivity_at_300_K_without_free_carriers_W_per_m_K": {"pure": 12.9, "1e17 per cm³": 12.9, "1e18 per cm³": 12.9, "1e19 per cm³": 12.7, "1e20 per cm³": 11.7, "1e21 per cm³": 7.5}, "defects_per_cm3_that_lower_it_by": {"a tenth": 1.1e+20, "half": "over 1e21"}, "with_1e20_defects_per_cm3": {"fall_at_300_K_percent": 9.4, "added_thermal_resistivity_at_300_K_m_K_per_kW": 8.1, "conductivity_at_300_K_with_part_of_the_scattering_W_per_m_K": {"the change of mass alone": 11.9, "the change of the bonds alone": 11.9}, "other_conductivities_W_per_m_K": {"at 200 K": {"pure": 22.4, "with_defects": 18.8}, "at 400 K": {"pure": 9.29, "with_defects": 8.68}, "at 600 K": {"pure": 6.12, "with_defects": 5.88}, "with boundaries that limit free paths to 20 nm, at 300 K": {"pure": 3.85, "with_defects": 3.57}, "with boundaries that limit free paths to 100 nm, at 300 K": {"pure": 6.41, "with_defects": 5.8}, "with boundaries that limit free paths to 1000 nm, at 300 K": {"pure": 10.1, "with_defects": 9.1}}, "below_which_half_of_the_heat_is_carried_by_relaxation_times_at_300_K": {"frequency_THz": {"pure": 1.6}, "free_path_nm": {"pure": 140}}, "mean_scattering_rates_of_phonons_at_300_K_per_ns": {"0.5 THz": {"by_the_defects": 0.044, "by_their_mass_alone": 0.0083, "by_their_bonds_alone": 0.036, "in_the_pure_crystal": 4.0}, "1 THz": {"by_the_defects": 0.62, "by_their_mass_alone": 0.15, "by_their_bonds_alone": 0.48, "in_the_pure_crystal": 14}, "1.5 THz": {"by_the_defects": 2.9, "by_their_mass_alone": 1.0, "by_their_bonds_alone": 2.1, "in_the_pure_crystal": 30}, "2 THz": {"by_the_defects": 9.5, "by_their_mass_alone": 5.7, "by_their_bonds_alone": 6.1, "in_the_pure_crystal": 52}, "3 THz": {"by_the_defects": 28, "by_their_mass_alone": 35, "by_their_bonds_alone": 28, "in_the_pure_crystal": 110}, "4 THz": {"by_the_defects": 48, "by_their_mass_alone": 28, "by_their_bonds_alone": 50, "in_the_pure_crystal": 190}}}, "lowest_resonance": {"frequency_THz": 3.7}, "the_guest's_neighbours": [{"to": "6 O", "distance_Å": 2.03, "stretching_constant_eV_per_Å2": 11.4}], "In's_neighbours_in_the_pure_crystal": [{"to": "6 O", "distance_Å": 2.19, "stretching_constant_eV_per_Å2": 4.3}], "principal_stiffnesses_against_moving_that_atom_alone_eV_per_Å2": {"Au": [34.5, 45.7, 45.7], "In in the pure crystal": [10.5, 19.1, 19.1]}}, "HSE06": {"mean_conductivity_at_300_K_without_free_carriers_W_per_m_K": {"pure": 12.3, "1e17 per cm³": 12.3, "1e18 per cm³": 12.3, "1e19 per cm³": 12.2, "1e20 per cm³": 11.2, "1e21 per cm³": 7.43}, "defects_per_cm3_that_lower_it_by": {"a tenth": 1.2e+20, "half": "over 1e21"}, "with_1e20_defects_per_cm3": {"fall_at_300_K_percent": 8.7, "added_thermal_resistivity_at_300_K_m_K_per_kW": 7.7, "conductivity_at_300_K_with_part_of_the_scattering_W_per_m_K": {"the change of mass alone": 11.4, "the change of the bonds alone": 11.4}, "other_conductivities_W_per_m_K": {"at 200 K": {"pure": 21.1, "with_defects": 18.0}, "at 400 K": {"pure": 8.93, "with_defects": 8.39}, "at 600 K": {"pure": 5.99, "with_defects": 5.77}, "with boundaries that limit free paths to 20 nm, at 300 K": {"pure": 3.85, "with_defects": 3.58}, "with boundaries that limit free paths to 100 nm, at 300 K": {"pure": 6.29, "with_defects": 5.73}, "with boundaries that limit free paths to 1000 nm, at 300 K": {"pure": 9.77, "with_defects": 8.85}}, "below_which_half_of_the_heat_is_carried_by_relaxation_times_at_300_K": {"frequency_THz": {"pure": 1.6}, "free_path_nm": {"pure": 130}}, "mean_scattering_rates_of_phonons_at_300_K_per_ns": {"0.5 THz": {"by_the_defects": 0.037, "by_their_mass_alone": 0.0077, "by_their_bonds_alone": 0.03, "in_the_pure_crystal": 4.2}, "1 THz": {"by_the_defects": 0.53, "by_their_mass_alone": 0.14, "by_their_bonds_alone": 0.41, "in_the_pure_crystal": 14}, "1.5 THz": {"by_the_defects": 2.5, "by_their_mass_alone": 0.91, "by_their_bonds_alone": 1.9, "in_the_pure_crystal": 32}, "2 THz": {"by_the_defects": 8.3, "by_their_mass_alone": 5.1, "by_their_bonds_alone": 5.7, "in_the_pure_crystal": 55}, "3 THz": {"by_the_defects": 28, "by_their_mass_alone": 37, "by_their_bonds_alone": 28, "in_the_pure_crystal": 120}, "4 THz": {"by_the_defects": 55, "by_their_mass_alone": 27, "by_their_bonds_alone": 54, "in_the_pure_crystal": 210}}}, "lowest_resonance": {"frequency_THz": 3.8}, "the_guest's_neighbours": [{"to": "6 O", "distance_Å": 2.01, "stretching_constant_eV_per_Å2": 12.3}], "In's_neighbours_in_the_pure_crystal": [{"to": "6 O", "distance_Å": 2.18, "stretching_constant_eV_per_Å2": 4.2}], "principal_stiffnesses_against_moving_that_atom_alone_eV_per_Å2": {"Au": [38.8, 50.0, 50.0], "In in the pure crystal": [10.6, 19.2, 19.2]}}, "PBEsol": {"mean_conductivity_at_300_K_without_free_carriers_W_per_m_K": {"pure": 12.2, "1e17 per cm³": 12.2, "1e18 per cm³": 12.2, "1e19 per cm³": 12.1, "1e20 per cm³": 11.0, "1e21 per cm³": 7.06}, "defects_per_cm3_that_lower_it_by": {"a tenth": 1.1e+20, "half": "over 1e21"}, "with_1e20_defects_per_cm3": {"fall_at_300_K_percent": 9.5, "added_thermal_resistivity_at_300_K_m_K_per_kW": 8.6, "conductivity_at_300_K_with_part_of_the_scattering_W_per_m_K": {"the change of mass alone": 11.3, "the change of the bonds alone": 11.2}, "other_conductivities_W_per_m_K": {"at 200 K": {"pure": 21.1, "with_defects": 17.7}, "at 400 K": {"pure": 8.81, "with_defects": 8.22}, "at 600 K": {"pure": 5.85, "with_defects": 5.61}, "with boundaries that limit free paths to 20 nm, at 300 K": {"pure": 3.67, "with_defects": 3.39}, "with boundaries that limit free paths to 100 nm, at 300 K": {"pure": 6.1, "with_defects": 5.51}, "with boundaries that limit free paths to 1000 nm, at 300 K": {"pure": 9.62, "with_defects": 8.62}}, "below_which_half_of_the_heat_is_carried_by_relaxation_times_at_300_K": {"frequency_THz": {"pure": 1.5}, "free_path_nm": {"pure": 130}}, "mean_scattering_rates_of_phonons_at_300_K_per_ns": {"0.5 THz": {"by_the_defects": 0.052, "by_their_mass_alone": 0.009, "by_their_bonds_alone": 0.043, "in_the_pure_crystal": 4.2}, "1 THz": {"by_the_defects": 0.73, "by_their_mass_alone": 0.16, "by_their_bonds_alone": 0.58, "in_the_pure_crystal": 14}, "1.5 THz": {"by_the_defects": 3.3, "by_their_mass_alone": 1.2, "by_their_bonds_alone": 2.4, "in_the_pure_crystal": 31}, "2 THz": {"by_the_defects": 11, "by_their_mass_alone": 7.2, "by_their_bonds_alone": 7.0, "in_the_pure_crystal": 56}, "3 THz": {"by_the_defects": 34, "by_their_mass_alone": 30, "by_their_bonds_alone": 35, "in_the_pure_crystal": 120}, "4 THz": {"by_the_defects": 46, "by_their_mass_alone": 27, "by_their_bonds_alone": 54, "in_the_pure_crystal": 190}}}, "lowest_resonance": {"frequency_THz": 3.6}, "the_guest's_neighbours": [{"to": "6 O", "distance_Å": 2.03, "stretching_constant_eV_per_Å2": 11.3}], "In's_neighbours_in_the_pure_crystal": [{"to": "6 O", "distance_Å": 2.19, "stretching_constant_eV_per_Å2": 4.2}], "principal_stiffnesses_against_moving_that_atom_alone_eV_per_Å2": {"Au": [33.9, 45.0, 45.0], "In in the pure crystal": [9.8, 18.2, 18.2]}}}, "agreement": "At 300 K, 1e20 of these defects per cm³ lower the mean conductivity by 9.4% in r²SCAN, 8.7% in HSE06 and 9.5% in PBEsol. So the methods agree closely on the added resistivity, whose largest value is 1.12 times the smallest. Beside that of the In that it replaces, the guest's mean stiffness is 158% higher in r²SCAN, 184% higher in HSE06 and 169% higher in PBEsol. In every method the changes of mass and of the bonds scatter about equally. The lowest resonance is at 3.7 THz in r²SCAN, 3.8 THz in HSE06 and 3.6 THz in PBEsol.", "structure": {"host": {"cell_in_Å": {"r²SCAN": {"a": 10.176}, "HSE06": {"a": 10.151}, "PBEsol": {"a": 10.17}}, "sites_in_r²SCAN": [["In", "8a", 0.0, 0.0, 0.0], ["In", "24d", 0.2838, 0.0, 0.25], ["O", "48e", 0.0954, 0.1402, 0.6321]], "starting_structure": "a measured one from the Crystallography Open Database"}, "the_guest's_place_in_r²SCAN_as_fractions_of_the_cell": [0.0, 0.0, 0.0], "nearby_atoms_in_r²SCAN_in_Å_from_the_guest_with_x_along_a_and_y_in_the_plane_of_a_and_b": [["Au", 0.0, 0.0, 0.0], ["O", 0.88, -1.31, -1.28], ["O", -1.28, 0.88, -1.31], ["O", -1.31, -1.28, 0.88], ["O", -0.88, 1.31, 1.28], ["O", 1.28, -0.88, 1.31], ["O", 1.31, 1.28, -0.88], ["In", 2.21, 0.01, -2.57], ["In", -2.21, -0.01, 2.57], ["In", -2.57, 2.21, 0.01], ["In", 2.57, -2.21, -0.01], ["In", 0.01, -2.57, 2.21], ["In", -0.01, 2.57, -2.21]]}, "notes": {"on all the methods": ["These values are for this defect alone, spread at random, with no clusters or precipitates. The higher concentrations may be far more than the crystal can dissolve.", "A charged defect comes with free carriers or with other defects that balance its charge, and their own scattering is left out, as is any heat that carriers conduct. For a shallow dopant, the free carriers can scatter more than the dopant does.", "The charge's pull on the ions is included only within the supercell. In 16 tests in r²SCAN, carrying it on to 11 Å by Coulomb's law typically raised the added resistivity by about 10% (from −4 to +21%), so it's probably a little low here, unless other charges screen that pull. The rates at the lowest frequencies typically rose by half, and at most nearly threefold, while some others fell. In 56 more tests it moved the lowest resonance by over 10% in about a tenth, and at most by a factor of two.", "Spin–orbit coupling is left out.", "In r²SCAN, the added resistivity at 1e20 per cm³ changes by 3% without the finest mesh of wavevectors, by relaxation times, and by 8.2% if the second neighbours' own force constants come from the strain alone.", "The pure crystal's own force constants and scattering rates were calculated once beforehand, in 3,267 core-hours, which the runs below leave out.", "VASP prints its BRMIX warning once in a charged cell's first, rough run, since that starts from neutral atoms' density. That one is harmless."]}, "run_times": ["r²SCAN relaxation in VASP (80 atoms): 658 s on 16 vCPUs (AMD EPYC).", "r²SCAN force constants in VASP (80 atoms): 3,182 s on 16 vCPUs (AMD EPYC).", "the change in the force constants, and the supercell's stability, 4 runs: 2 to 3 s each on 4 vCPUs (AMD EPYC, Intel Xeon).", "r²SCAN relaxation in VASP (160 atoms): 2,685 s on 32 vCPUs (AMD EPYC).", "r²SCAN force constants in VASP, 2 runs (160 atoms): 1,892 to 2,047 s each on 32 vCPUs (AMD EPYC, Intel Xeon).", "the T-matrix, and the Boltzmann equation in phono3py, 3 runs: 326 to 587 s each on 16 vCPUs (AMD EPYC).", "the scattering's phase shifts, for any resonances, 3 runs: 90 to 111 s each on 16 vCPUs (AMD EPYC).", "HSE06 relaxation in VASP (80 atoms): 1,219 s on 32 vCPUs (AMD EPYC).", "HSE06 force constants in VASP, 2 runs (80 atoms): 2,118 to 2,320 s each on 32 vCPUs (AMD EPYC).", "PBEsol relaxation in VASP (80 atoms): 197 s on 16 vCPUs (Intel Xeon).", "PBEsol force constants in VASP (80 atoms): 742 s on 16 vCPUs (AMD EPYC)."]}